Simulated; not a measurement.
{"material": "amorphous SiO₂/largely crystalline HfO₂ with an oxide layer of 75% Ti and 25% Ga", "family": "dipole layers between amorphous silica and largely crystalline hafnia", "design": {"dopant": "Ga", "codopant": "Ti", "share": 75}, "added_cations_1e14_per_cm2": {"Ga": 1.81, "Ti": 5.44}, "method": "Learned potentials made this structure. NEP89 quenched the two films, and PET-MAD relaxed them, and then, with every mass set to 25 u, melted the middle of the stack at 5000 K, held it at 3200 K for 4.5 ps, cooled it to 1400 K in 9 ps and then to 100 K, and relaxed it. r²SCAN at 500 eV (PAW, Γ point, dipole correction) then relaxed it for up to 12 steps, towards 0.12 eV/Å. Atoms tagged 0 stayed where the potentials put them, and those tagged 2 moved as one body. The undoped stacks' and crystalline oxides' values were calculated beforehand in the DFT code, with the same PAW files. A threshold shift is the vacuum step of a blank, which is the same stack with a layer of HfO₂, less this stack's.", "check_against_measurements": "This method missed its check: for six elements, differences between mean shifts were 0.32 V off, where 0.25 was allowed and predicting no change gives 0.44. That supports a large change's direction, and not its size. The other quantities are unchecked. No measured shift was compared for Ga. Measured with Ti alone, in other stacks: about +0.25 V for 1 nm of its oxide (Maeng et al., Applied Physics Letters 96, 082905, 2010).", "limits": "There is no silicon channel, gate metal or fixed charge, and the layer was put at the interface by hand. The potentials have no explicit long-range electrostatics. PET-MAD's energies favour large dipoles more than r²SCAN's do, so it probably exaggerates differences between layers. The slab's free faces can set its gap. The melt's height is fixed by an assumed volume for each oxide, which the added thickness mostly repeats.", "note": "This is one small glass. Its step scatters from glass to glass by 0.6 to 1.2 V, depending on the layer, so only the mean of many is a prediction. A state's shares are as the DFT code divides it among the atoms, and another division would give other shares.", "zero_of_the_shifts": "The blank only adds HfO₂ to HfO₂, which should shift nothing, yet its vacuum step lies 0.26 ± 0.05 V from that of the stack with no layer, for an unknown cause. So the zero of these shifts is unsure by about that much, and those from the blank were mostly more negative than the measured ones.", "threshold_shift_of_all_cells_V": {"mean": 0.003, "standard_error": 0.065, "cells": 126, "mean_from_the_stack_with_no_layer": 0.259}, "r2SCAN": {"vacuum_step_hafnia_less_silica_eV": -0.786, "slab_gap_eV": 2.708, "highest_filled_state_shares": {"Si": 0.0, "O": 0.96, "Hf": 0.04, "Ti": 0.0, "Ga": 0.0}, "lowest_empty_state_shares": {"Si": 0.01, "O": 0.24, "Hf": 0.04, "Ti": 0.71, "Ga": 0.0}, "threshold_shift_V": 0.165, "largest_force_left_eV_per_angstrom": 0.097, "dopants": {"Ga": {"effective_coordination_number": 3.85, "oxygen_bond_angstrom": 1.823, "share_of_its_oxygens_on_Si": 0.62, "share_of_its_oxygens_on_Hf": 0.25}, "Ti": {"effective_coordination_number": 4.09, "oxygen_bond_angstrom": 1.855, "share_of_its_oxygens_on_Si": 0.39, "share_of_its_oxygens_on_Hf": 0.52}}, "Si_O_Si_bridges": 41, "oxygens_on_one_Si": 14, "O_O_bonds": 0}, "structure_from_the_learned_potentials": {"cell_angstrom": [10.5, 10.5, 29.0], "elements": "Si O O Si Si O O O O Si O O O Si O Si O Si O O O O Si O Si Si Si Si O O Si O O O Si Si Si Si O O O O Si O O O Si O O O O O O O O Si O O O O O O O O O Si O Si O Si O Si O O O Hf O O Hf O Hf Hf Hf O O Hf Hf O Hf O O O Hf O Hf O O O O O Hf Hf O O Hf O Hf O O O O O O Hf Hf O O Hf O O O O O Hf O Hf O O O Hf O Hf O O O Hf Hf O O Hf O O O O O O Ti O O O Ti O Ga Ga Ti Ti O O O Ti O O O O O Ti O", "tags": "01111010111010101101110001110011001101001000010100111111110111100010000121221121212121122221121111212221221111211112212212112222221221121211212111111111111111111111111", "positions_angstrom": [[6.169, 8.598, 8.499], [0.902, 10.356, 11.168], [9.799, 3.113, 9.814], [9.873, 10.002, 10.842], [7.493, 5.848, 11.621], [3.147, 6.063, 6.74], [3.362, 5.574, 10.915], [7.966, 6.501, 5.996], [5.37, 8.123, 9.828], [7.46, 10.263, 12.675], [5.711, 9.896, 16.273], [3.481, 0.656, 8.159], [4.445, 5.267, 13.413], [1.668, 5.991, 7.43], [7.183, 1.319, 12.86], [1.436, 3.488, 6.13], [7.074, 2.172, 15.782], [4.427, 4.158, 16.794], [7.749, 8.847, 8.69], [8.454, 4.628, 16.52], [4.992, 1.265, 10.172], [1.659, 7.496, 11.325], [9.06, 3.06, 6.476], [9.16, 4.525, 7.121], [2.323, 1.757, 8.347], [10.065, 4.059, 11.093], [4.549, 4.924, 11.821], [1.923, 6.162, 10.456], [2.502, 4.258, 5.117], [5.231, 5.897, 5.34], [8.694, 7.767, 9.429], [7.846, 6.963, 10.518], [0.892, 1.212, 8.869], [1.892, 6.64, 8.91], [4.998, 8.826, 11.235], [0.142, 3.451, 13.984], [6.396, 6.218, 6.484], [2.371, 10.235, 11.813], [6.425, 4.864, 7.421], [9.197, 1.808, 7.51], [6.326, 9.706, 11.655], [5.918, 7.503, 7.339], [6.14, 3.351, 6.844], [2.119, 2.193, 6.795], [5.834, 2.175, 7.913], [2.872, 2.687, 9.598], [3.899, 4.96, 5.767], [3.565, 9.533, 10.967], [10.445, 3.09, 5.536], [4.702, 3.563, 6.095], [10.474, 7.65, 13.4], [2.922, 1.256, 11.948], [0.697, 5.14, 10.718], [0.122, 3.213, 12.384], [8.654, 4.714, 11.534], [3.786, 2.129, 10.859], [4.388, 3.327, 11.713], [9.146, 0.589, 9.885], [7.493, 2.953, 5.961], [2.222, 6.615, 13.726], [6.02, 5.28, 11.259], [9.899, 8.563, 10.119], [10.321, 3.702, 17.967], [9.209, 6.753, 8.327], [0.376, 6.528, 6.509], [5.028, 0.92, 8.578], [8.963, 9.964, 12.177], [9.854, 1.72, 8.992], [5.696, 10.062, 8.078], [9.309, 6.097, 6.879], [1.32, 4.409, 7.49], [1.497, 7.798, 12.889], [7.358, 10.168, 22.065], [5.663, 7.654, 17.999], [2.104, 2.432, 23.83], [5.608, 3.804, 22.355], [0.854, 6.592, 16.375], [8.173, 8.538, 17.664], [3.86, 6.387, 23.458], [2.124, 8.941, 20.301], [2.108, 3.802, 22.357], [3.679, 9.994, 19.603], [9.107, 9.054, 22.358], [7.622, 2.791, 18.121], [5.61, 5.242, 23.881], [0.593, 2.257, 19.534], [0.627, 7.629, 19.747], [7.356, 7.642, 21.874], [0.36, 6.389, 23.458], [0.355, 7.641, 21.873], [9.107, 7.683, 23.831], [4.681, 1.165, 18.608], [7.526, 1.993, 19.955], [5.609, 10.492, 23.88], [1.659, 8.981, 16.55], [9.41, 1.036, 20.036], [8.979, 3.59, 20.21], [0.514, 9.0, 18.233], [2.105, 7.682, 23.833], [10.136, 6.078, 18.808], [2.107, 9.053, 22.359], [7.359, 6.389, 23.457], [3.852, 7.641, 21.874], [2.071, 2.908, 17.627], [0.358, 1.139, 23.455], [0.358, 10.166, 22.067], [3.806, 2.764, 19.649], [7.317, 6.105, 19.394], [2.102, 0.337, 16.026], [10.188, 8.908, 15.671], [0.354, 2.39, 21.871], [3.203, 5.096, 16.131], [10.4, 1.243, 17.75], [9.075, 2.432, 16.685], [7.085, 8.015, 19.468], [9.108, 10.492, 23.881], [3.851, 2.39, 21.872], [8.58, 4.846, 18.637], [0.359, 4.918, 22.068], [2.108, 10.491, 23.882], [1.978, 3.69, 20.164], [5.605, 2.434, 23.826], [2.087, 6.487, 18.989], [1.401, 5.18, 17.774], [2.11, 5.241, 23.883], [3.858, 1.14, 23.456], [9.105, 2.434, 23.827], [3.858, 4.917, 22.068], [5.605, 7.683, 23.829], [9.108, 3.804, 22.355], [8.379, 7.049, 15.422], [7.358, 1.14, 23.454], [3.857, 10.166, 22.068], [8.415, 0.307, 16.586], [2.34, 1.128, 19.737], [5.607, 9.054, 22.357], [6.219, 1.038, 17.182], [7.353, 2.393, 21.871], [5.722, 3.113, 20.263], [9.283, 10.168, 18.516], [9.109, 5.242, 23.881], [9.086, 8.717, 20.096], [7.359, 4.919, 22.065], [5.472, 9.115, 20.223], [7.213, 0.278, 18.862], [4.307, 2.61, 16.189], [3.685, 6.288, 14.712], [3.365, 9.186, 17.822], [5.82, 4.82, 16.402], [4.142, 4.254, 18.359], [2.456, 2.097, 16.091], [7.478, 6.6, 13.05], [6.281, 7.816, 13.628], [7.538, 2.536, 14.068], [4.805, 8.381, 16.704], [10.171, 6.707, 14.942], [2.111, 9.301, 13.147], [9.42, 2.538, 14.634], [4.825, 7.879, 12.535], [7.202, 5.399, 15.373], [7.191, 4.285, 14.011], [7.323, 9.339, 14.075], [5.534, 7.115, 15.183], [1.461, 2.946, 14.777], [10.298, 4.995, 14.329], [8.416, 8.993, 15.886], [3.189, 7.923, 15.698]]}, "structure_after_r2SCAN": {"cell_angstrom": [10.5, 10.5, 29.0], "elements": "Si O O Si Si O O O O Si O O O Si O Si O Si O O O O Si O Si Si Si Si O O Si O O O Si Si Si Si O O O O Si O O O Si O O O O O O O O Si O O O O O O O O O Si O Si O Si O Si O O O Hf O O Hf O Hf Hf Hf O O Hf Hf O Hf O O O Hf O Hf O O O O O Hf Hf O O Hf O Hf O O O O O O Hf Hf O O Hf O O O O O Hf O Hf O O O Hf O Hf O O O Hf Hf O O Hf O O O O O O Ti O O O Ti O Ga Ga Ti Ti O O O Ti O O O O O Ti O", "tags": "01111010111010101101110001110011001101001000010100111111110111100010000121221121212121122221121111212221221111211112212212112222221221121211212111111111111111111111111", "positions_angstrom": [[6.169, 8.598, 8.499], [0.872, 10.348, 11.214], [9.783, 3.115, 9.806], [9.847, 9.995, 10.861], [7.476, 5.853, 11.616], [3.147, 6.063, 6.74], [3.357, 5.594, 10.929], [7.966, 6.501, 5.996], [5.367, 8.116, 9.816], [7.41, 10.248, 12.681], [5.512, 9.908, 16.296], [3.481, 0.656, 8.159], [4.445, 5.242, 13.436], [1.668, 5.991, 7.43], [7.161, 1.308, 12.869], [1.436, 3.488, 6.13], [6.929, 2.152, 15.791], [4.254, 4.104, 16.795], [7.749, 8.847, 8.69], [8.281, 4.601, 16.562], [4.989, 1.27, 10.17], [1.594, 7.472, 11.342], [9.06, 3.06, 6.476], [9.16, 4.525, 7.121], [2.323, 1.757, 8.347], [10.045, 4.049, 11.097], [4.534, 4.925, 11.838], [1.909, 6.155, 10.463], [2.502, 4.258, 5.117], [5.231, 5.897, 5.34], [8.688, 7.766, 9.43], [7.827, 6.962, 10.504], [0.892, 1.212, 8.869], [1.892, 6.64, 8.91], [4.977, 8.812, 11.221], [0.044, 3.408, 14.002], [6.396, 6.218, 6.484], [2.36, 10.208, 11.808], [6.425, 4.864, 7.421], [9.197, 1.808, 7.51], [6.279, 9.72, 11.645], [5.918, 7.503, 7.339], [6.14, 3.351, 6.844], [2.119, 2.193, 6.795], [5.834, 2.175, 7.913], [2.873, 2.69, 9.591], [3.899, 4.96, 5.767], [3.537, 9.501, 10.939], [10.445, 3.09, 5.536], [4.702, 3.563, 6.095], [10.505, 7.652, 13.499], [2.921, 1.229, 11.929], [0.711, 5.098, 10.722], [0.047, 3.185, 12.398], [8.645, 4.732, 11.528], [3.778, 2.125, 10.856], [4.358, 3.326, 11.719], [9.15, 0.593, 9.895], [7.493, 2.953, 5.961], [2.251, 6.57, 13.7], [6.007, 5.265, 11.266], [9.889, 8.564, 10.122], [10.154, 3.647, 17.984], [9.209, 6.753, 8.327], [0.376, 6.528, 6.509], [5.028, 0.92, 8.578], [8.912, 9.934, 12.178], [9.854, 1.72, 8.992], [5.696, 10.062, 8.078], [9.309, 6.097, 6.879], [1.32, 4.409, 7.49], [1.506, 7.771, 12.916], [7.171, 10.158, 22.102], [5.514, 7.64, 18.027], [1.918, 2.423, 23.867], [5.422, 3.794, 22.392], [0.69, 6.536, 16.416], [8.025, 8.504, 17.7], [3.673, 6.378, 23.495], [1.94, 8.931, 20.338], [1.921, 3.793, 22.394], [3.51, 9.968, 19.649], [8.92, 9.044, 22.394], [7.474, 2.737, 18.154], [5.424, 5.232, 23.918], [0.415, 2.218, 19.582], [0.464, 7.603, 19.786], [7.17, 7.632, 21.91], [0.173, 6.379, 23.495], [0.168, 7.631, 21.91], [8.921, 7.674, 23.868], [4.517, 1.137, 18.664], [7.344, 1.954, 19.996], [5.423, 10.482, 23.917], [1.52, 8.899, 16.628], [9.225, 1.01, 20.086], [8.787, 3.564, 20.252], [0.335, 8.952, 18.276], [1.918, 7.672, 23.87], [10.031, 5.991, 18.888], [1.92, 9.043, 22.396], [7.173, 6.379, 23.494], [3.666, 7.631, 21.911], [1.914, 2.85, 17.62], [0.171, 1.13, 23.492], [0.171, 10.157, 22.104], [3.635, 2.74, 19.672], [7.199, 6.102, 19.399], [1.936, 0.253, 16.076], [10.051, 8.885, 15.734], [0.167, 2.381, 21.908], [3.029, 5.012, 16.116], [10.244, 1.192, 17.809], [8.934, 2.386, 16.723], [6.918, 8.003, 19.508], [8.921, 10.482, 23.918], [3.665, 2.381, 21.908], [8.436, 4.807, 18.674], [0.173, 4.908, 22.105], [1.922, 10.481, 23.918], [1.784, 3.696, 20.152], [5.418, 2.424, 23.863], [1.954, 6.533, 18.96], [1.274, 5.128, 17.851], [1.924, 5.231, 23.919], [3.672, 1.13, 23.493], [8.918, 2.424, 23.864], [3.672, 4.907, 22.104], [5.419, 7.674, 23.866], [8.922, 3.795, 22.392], [8.251, 7.024, 15.445], [7.172, 1.13, 23.491], [3.67, 10.157, 22.104], [8.256, 0.285, 16.62], [2.166, 1.118, 19.789], [5.421, 9.045, 22.393], [6.05, 1.038, 17.201], [7.167, 2.383, 21.907], [5.541, 3.096, 20.287], [9.112, 10.141, 18.561], [8.922, 5.232, 23.918], [8.911, 8.693, 20.139], [7.172, 4.91, 22.102], [5.291, 9.095, 20.263], [7.04, 0.237, 18.89], [4.18, 2.534, 16.24], [3.648, 6.222, 14.76], [3.216, 9.151, 17.87], [5.614, 4.803, 16.346], [3.968, 4.222, 18.362], [2.318, 2.015, 16.112], [7.455, 6.614, 13.039], [6.225, 7.793, 13.636], [7.43, 2.526, 14.095], [4.656, 8.37, 16.733], [10.051, 6.664, 14.974], [2.141, 9.27, 13.146], [9.312, 2.518, 14.671], [4.81, 7.845, 12.5], [7.075, 5.376, 15.405], [7.128, 4.286, 14.029], [7.241, 9.331, 14.081], [5.434, 7.139, 15.191], [1.362, 2.866, 14.771], [10.216, 4.957, 14.349], [8.294, 8.966, 15.927], [3.053, 7.826, 15.774]]}, "run_times": ["melt and quench of 2 cells with the learned potential PET-MAD, 64 runs (167 atoms): 2,525 to 5,817 s each on 4 vCPUs (AMD EPYC, Intel Xeon).", "r²SCAN relaxation, 128 runs (167 atoms): 104 to 1,191 s each on 16 vCPUs (AMD EPYC, Intel Xeon).", "HSE06 single point, 4 runs (167 atoms): 773 to 1,158 s each on 16 vCPUs (Intel Xeon)."]}